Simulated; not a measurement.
{"formula": "C23H13NO2", "space_group": "P2_1/m", "property": "spin–orbit splittings at the band edges", "method": {"name": "r²SCAN with spin–orbit coupling", "program": "dft", "known_error": "In our tests on 11 semiconductors with no atom heavier than tellurium, r²SCAN's split-off energies were typically 5% under the measured ones (in Carrier and Wei, arXiv:cond-mat/0403409), while its gaps are usually too narrow, and its spin splittings have had only one test against measurement (Sakano et al., arXiv:1205.3005)."}, "notes": ["The bands, and so the gap, were made self-consistent with spin–orbit coupling, with no atom moved.", "The crystal has an inversion, which with time reversal keeps every level twofold, so no band's spins are split.", "Coordinates of k are in the reciprocal axes of the conventional cell."], "caution": "The crystal's structure or ground state is in some doubt; see the notes after the results.", "values": {"r²SCAN_gap_without_the_coupling_eV": 1.68, "r²SCAN_gap_with_the_coupling_eV": 1.68, "valence_top_at": "zone-boundary point k = (0, 0, 0.5)", "conduction_bottom_at": "near k = (0.08, 0.29, −0.42)", "valence_spin_splitting_meV": 0, "valence_spin_splitting_coefficient_α_eV_Å": 0, "conduction_spin_splitting_meV": 0, "conduction_spin_splitting_coefficient_α_eV_Å": 0}, "structure": {"cell": {"a": 9.571, "b": 6.826, "c": 11.675, "beta": 94.75}, "sites": [["C", "2e", -0.0015, 0.25, 0.1234], ["C", "2e", 0.0136, 0.25, 0.5736], ["C", "2e", 0.0644, 0.25, 0.8973], ["C", "2e", 0.0954, 0.25, 0.7756], ["C", "2e", 0.1514, 0.25, 0.5428], ["C", "2e", 0.1419, 0.25, 0.1012], ["C", "2e", 0.1754, 0.25, 0.9874], ["C", "2e", 0.2339, 0.25, 0.7441], ["C", "2e", 0.2603, 0.25, 0.6283], ["C", "2e", 0.2507, 0.25, 0.1997], ["C", "2e", 0.3227, 0.25, 0.9591], ["C", "2e", 0.353, 0.25, 0.8315], ["C", "2e", 0.4564, 0.25, 0.3835], ["C", "2e", 0.7118, 0.25, 0.1575], ["C", "2e", 0.7519, 0.25, 0.0469], ["C", "2e", 0.8131, 0.25, 0.2522], ["C", "2e", 0.8957, 0.25, 0.0274], ["C", "2e", 0.9534, 0.25, 0.2357], ["C", "2e", 0.9862, 0.25, 0.6883], ["C", "4f", 0.3018, 0.0734, 0.2462], ["C", "4f", 0.4043, 0.074, 0.3378], ["H", "2e", 0.0315, 0.25, 0.3082], ["H", "2e", 0.1745, 0.25, 0.4535], ["H", "2e", 0.368, 0.25, 0.6068], ["H", "2e", 0.5388, 0.25, 0.4532], ["H", "2e", 0.6013, 0.25, 0.1712], ["H", "2e", 0.6734, 0.25, 0.9742], ["H", "2e", 0.7788, 0.25, 0.3383], ["H", "2e", 0.8795, 0.25, 0.7118], ["H", "2e", 0.9269, 0.25, 0.5077], ["H", "4f", 0.2646, 0.5631, 0.2074], ["H", "4f", 0.4455, 0.5642, 0.3711], ["O", "2e", 0.4227, 0.25, 0.0299], ["O", "2e", 0.4746, 0.25, 0.8085], ["N", "2e", 0.9309, 0.25, 0.9173]], "relaxed_in": "r²SCAN+rVV10", "starting_structure": "a measured one from the Crystallography Open Database"}, "ground_state": {"method": "r²SCAN+rVV10", "program": "dft", "energy_above_hull_meV_per_atom": 226, "magnetic_order": "none"}, "notes_on_the_results": {"notes": ["Without the coupling, the valence edge at the zone-boundary point k = (0, 0, 0.5) has three levels within 59 meV. With it, the second pair of levels there lies 27 meV lower than the first, and the third 59 meV lower. The closest fit to one threefold level has a split-off energy of under 1 meV. That doesn't count as a value, since unrelated levels can fit so small an energy by chance.", "Without the coupling, the conduction edge isn't a threefold level that lies clear of the other bands, so it gets no split-off energy.", "The remaining notes are on the crystal's structure and ground state.", "Its volume ends 6% smaller than in the measured structure from which it began. The calculation leaves out thermal and zero-point expansion.", "In our tests on crystals of molecules, so narrow a gap in r²SCAN+rVV10 was typically 25 to 40% narrower than HSE06's, which may itself be too narrow."]}, "run_times": {"this_property": ["r²SCAN single point, 2 runs (78 atoms): 9 s (18 k-points) and 18 s (60 k-points) on 16 vCPUs (Intel Xeon).", "r²SCAN single point with band energies, 3 runs (78 atoms, 18 k-points): from 14 s (bands at 15 k-points) to 40 s (bands at 61 k-points) on 16 vCPUs (Intel Xeon), summing to 78 s.", "r²SCAN+SOC single point with band energies (78 atoms, 18 k-points, with a search for the band edges over many further k-points): 48 s on 16 vCPUs (Intel Xeon).", "Together these used 41 vCPU-minutes."]}}